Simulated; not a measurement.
{"formula": "Na2FeGeS4", "space_group": "I-4", "property": "relaxed structure and formation energy", "method": {"name": "r²SCAN", "program": "dft", "known_error": "On compounds other than oxides and halides in our tests, it missed measured formation enthalpies by 0.06 eV per atom and volumes by 1.6% on average. Its competing phases and elements may have used any of our builds. Put on one zero, their energies agreed within 0.13 meV per atom in nine of ten, but about one magnetic run in fifty ended in another state."}, "notes": ["A learned potential took the relaxation's first steps, and DFT finished it. No distortion of lower symmetry was looked for, except any that an order of spins or orbitals brings, so the crystal may be unstable against one.", "The hull is built from a list of measured and predicted phases of these elements, in the same method. Most of those were relaxed by a learned potential and then loosely by DFT, which in a few left the potential's cell as it was.", "In our tests the cohesive energies of 22 transition metals missed by 0.4 eV per atom on average, and a compound carries its elements' errors in proportion.", "A label such as Na1 counts that element's sites, in the structure's order.", "Our list of phases has no other structure of this formula, so none was compared.", "r²SCAN can choose the wrong magnetic order, or give one to a crystal that really has none."], "caution": "Some of these results are doubtful; see the notes after them.", "values": {"formation_energy_eV_per_atom": -0.875, "energy_above_hull_meV_per_atom": 17, "cohesive_energy_eV_per_atom": 3.69, "band_gap_eV": 0.77, "gap_is_direct": false, "least_direct_gap_eV": 0.86, "density_g_per_cm3": 2.73, "volume_Å3_per_atom": 22.99, "magnetic_order": "ferromagnetic", "kind_of_order_is_decided_in_this_method": true, "net_moment_μB_per_formula_unit": 4.0, "dimensions_of_bonding": 3, "is_polar": false, "nearest_neighbours_Å": {"Ge–S": 2.23, "Fe–S": 2.31, "Na–S": 2.75}, "neighbours": {"Na1": "4 S at 2.75 Å [NaS₄, with angles of 100 and 131°]", "Na2": "4 S at 2.85 Å [NaS₄, with angles of 100 and 131°]", "Fe": "4 S at 2.31 Å [FeS₄ tetrahedron, angles 104 to 121°]", "Ge": "4 S at 2.23 Å [GeS₄ tetrahedron, angles 106 to 116°]", "S": "1 Ge at 2.23 Å, 1 Fe at 2.31 Å (Ge–S–Fe 119°) and 2 Na at 2.75 and 2.85 Å"}, "shortest_distances_of_other_pairs_Å": {"Na–Na": 3.91, "Na–Fe": 3.91, "Na–Ge": 3.91, "Fe–Ge": 3.91}, "lowest_mixture_of_other_formulas": [{"formula": "Na2GeS3", "space_group": "P2_1/c", "share_of_atoms": 0.375, "formation_energy_eV_per_atom": -1.001, "structure_is_from": "the Materials Project"}, {"formula": "Na4Ge2S5", "space_group": "P-1", "share_of_atoms": 0.344, "formation_energy_eV_per_atom": -1.043, "structure_is_by_analogy": true}, {"formula": "Fe4S5", "space_group": "P4/n", "share_of_atoms": 0.281, "formation_energy_eV_per_atom": -0.563, "structure_is_from": "Alexandria"}], "energy_above_that_mixture_meV_per_atom": 17}, "structure": {"cell": {"a": 6.299, "c": 9.27}, "sites": [["Na", "2a", 0, 0, 0], ["Na", "2c", 0, 0.5, 0.25], ["Fe", "2b", 0, 0, 0.5], ["Ge", "2d", 0, 0.5, 0.75], ["S", "8g", 0.1827, 0.2612, 0.6221]], "relaxed_in": "r²SCAN", "before_relaxation": {"source": "a calculated one from the Alexandria database", "space_group": "I-4", "cell": {"a": 6.279, "c": 9.56}, "sites": [["Na", "2a", 0, 0, 0], ["Na", "2c", 0, 0.5, 0.25], ["Fe", "2b", 0, 0, 0.5], ["Ge", "2d", 0, 0.5, 0.75], ["S", "8g", 0.1814, 0.2563, 0.6215]]}}, "notes_on_the_results": {"notes": ["Through its 4 S, each Na shares corners with 4 Na (Na–S–Na 89°), 4 Fe and 4 Ge. Through its 4 S, Fe shares corners with 8 Na and 4 Ge. Through its 4 S, Ge shares corners with 8 Na and 4 Fe.", "The formation energy is relative to bcc Na, ferromagnetic bcc Fe, diamond Ge and orthorhombic S₈.", "The band gap is indirect, from a point near k = (0.22, 0.32, 0) to a point near k = (0.57, 0.18, 0). Both edges of the gap belong to the minority spin. The least direct gap within one spin lies at a point near k = (0.29, 0.31, 0). Here k is in the reciprocal axes of the conventional cell.", "Without a U, the gap in r²SCAN of a compound with moments on an open d shell can be several times too narrow."]}, "run_times": {"relaxation_and_ground_state": ["The learned potential PET-OMat, first guess at the structure, which DFT may not use (8 atoms): 13 s on 4 vCPUs (AMD EPYC).", "r²SCAN single point, 8 runs: from 7 s (8 atoms, 4×4×4 k-mesh, light settings) to 34 s (8 atoms, 256 k-points, spin-polarised) on 4 vCPUs (Intel Xeon), summing to 2.5 min.", "r²SCAN single point, 4 runs (spin-polarised): from 13 s (32 atoms, 16 k-points, light settings) to 51 s (32 atoms, 64 k-points) on 16 vCPUs (Intel Xeon), summing to 1.9 min.", "r²SCAN relaxation (8 atoms, 5×5×5 k-mesh, spin-polarised, 7 steps): 13 s on 16 vCPUs (Intel Xeon).", "r²SCAN single point with band energies, 3 runs (8 atoms, 256 k-points, spin-polarised): from 7 s (bands at 30 k-points) to 24 s (bands at 89 k-points) on 16 vCPUs, summing to 49 s.", "Together these used 58 vCPU-minutes."]}}